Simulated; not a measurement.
{"formula": "LaMn2B6", "space_group": "Immm", "property": "magnetic ground state among collinear orders", "method": {"name": "r²SCAN", "program": "dft", "known_error": "On metals of V to Ni other than oxides and halides in our tests, it told rightly whether a magnet has a net moment or is an antiferromagnet in 82 of 96, made strong magnets' net moments 14% too large on average, and gave moments to 13 of 22 that have no magnetic order. Its competing phases and elements may have used any of our builds. Put on one zero, their energies agreed within 0.13 meV per atom in nine of ten, but about one magnetic run in fifty ended in another state."}, "notes": ["The moments are spins alone, and a site's is that within a sphere whose radius is about 0.4 of its atom's shortest bond.", "A label such as B1 counts that element's sites, in the structure's order.", "Plain r²SCAN's moments in the antiferromagnetic metals that we tested were about right where the measured ones are large, but 1 to 2 μB too high where those are about 2 μB or less. Plain r²SCAN also gives moments, small or large, to many metals that have no magnetic order."], "caution": "Some of these results are doubtful; see the notes after them.", "structure": {"cell": {"a": 3.137, "b": 6.652, "c": 8.338}, "sites": [["La", "2a", 0, 0, 0], ["Mn", "4j", 0.5, 0, 0.3436], ["B", "4h", 0, 0.1363, 0.5], ["B", "8l", 0, 0.2308, 0.3018]], "relaxed_in": "r²SCAN", "starting_structure": "a calculated one, made by putting other elements into a structure from the Materials Project or the Crystallography Open Database and relaxing it with the learned potential PET-OMat"}, "values": {"magnetic_order": "antiferromagnetic", "kind_of_order_is_decided_in_this_method": true, "net_moment_μB_per_formula_unit": 0.0, "site_moments_μB": {"Mn": [2.22, -2.22], "B1": [0.05, -0.05]}, "list_of_orders": [{"order": "the ground state's order (spins opposed in none of the Mn–Mn pairs at 2.61 Å, none at 3.15 Å and all at 4.00 Å)", "energy_meV_per_magnetic_atom": -127}, {"order": "spins opposed in none of the Mn–Mn pairs at 2.61 Å, none at 3.15 Å and half at 4.00 Å", "energy_meV_per_magnetic_atom": -76}, {"order": "spins opposed in all of the Mn–Mn pairs at 2.61 Å, none at 3.15 Å and all at 4.00 Å", "energy_meV_per_magnetic_atom": -18.3}, {"order": "parallel spins", "energy_meV_per_magnetic_atom": 0}]}, "ground_state": {"method": "r²SCAN", "program": "dft", "energy_above_hull_meV_per_atom": 30}, "notes_on_the_results": {"notes": ["By their coarse meshes of k-points, the list's energies can be several meV off.", "Spins are parallel out to 3.14 Å, and opposed in all of the Mn–Mn pairs at 3.99 Å and in none at 4.08 Å. The spins form alternating (010) layers, 3.3 Å apart.", "This is the lowest state found from 16 collinear starts. The list's distances and energies, per Mn, are from rougher runs with fewer k-points, on the structure relaxed from parallel spins. With the two compared states relaxed and with the full k-points, this state lies 130 meV per Mn below parallel spins. The list leaves out further states, from +23 up."]}}